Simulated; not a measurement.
{"formula": "TiV2As3", "space_group": "Pmc2_1", "property": "plasma frequency and Fermi velocity", "method": {"name": "r²SCAN", "program": "The DFT code and BoltzTraP2 26.3.1", "known_error": "In our tests on 28 metals, its plasma frequencies missed the measured ones by 13% in the median and were mostly too high, most of all in the magnets Fe and FeSn, at 1.7 and 2.6 times the measured."}, "notes": ["BoltzTraP2 interpolated the bands from 672 irreducible k-points. The sums over the Fermi surface are at 300 K, without spin–orbit coupling. The plasma frequency is Drude's, unscreened. All electrons are taken to have one mean free path λ, which isn't calculated. Correlations that make electrons heavier are left out.", "These are the figures of the magnetic order that is given, and can change much with that order.", "The remaining notes are on the crystal's structure and ground state.", "r²SCAN can give a metal moments that are too large, or that the real one lacks, and can choose the wrong order."], "caution": "Some of these results are doubtful; see the notes after them.", "structure": {"cell": {"a": 3.394, "b": 9.7, "c": 5.966}, "sites": [["Ti", "2a", 0, 0.1133, 0], ["V", "2a", 0, 0.2213, 0.4855], ["V", "2b", 0.5, 0.4694, 0.4977], ["As", "2a", 0, 0.3817, 0.7943], ["As", "2b", 0.5, 0.0674, 0.6716], ["As", "2b", 0.5, 0.2876, 0.1903]], "relaxed_in": "r²SCAN", "starting_structure": "a calculated one from the Alexandria database"}, "values": {"plasma_frequency_eV": 1.18, "rms_fermi_velocity_1e5_m_per_s": 1.75, "resistivity_times_mean_free_path_1e-16_ohm_m2": 69.8, "lowest_plasma_frequency_eV": 0.44, "highest_plasma_frequency_eV": 1.56, "resistivity_times_mean_free_path_along_best_axis_1e-16_ohm_m2": 42.1, "resistivity_times_mean_free_path_along_worst_axis_1e-16_ohm_m2": 352}, "ground_state": {"method": "r²SCAN", "program": "dft", "energy_above_hull_meV_per_atom": 96, "magnetic_order": "antiferromagnetic"}, "notes_on_the_results": {"notes": ["The plasma frequency is 1.56 eV along a, 1.25 along c and 0.44 along b, with a root mean square of 1.18. On their own k-mesh, these sums have 0.29 states per eV and atom at the Fermi level.", "The resistivity times λ is 42.1 × 10⁻¹⁶ Ω m² along a, 61.0 along c and 352 along b, with a harmonic mean of 69.8.", "In this method it has few carriers, whose number rests on a slight overlap of the bands, so these figures are only rough."]}, "run_times": {"this_property": ["r²SCAN single point with band energies, 8 runs (24 atoms, 240 k-points, spin-polarised): from 91 s (bands at 48 k-points) to 4.8 min (bands at 320 k-points) on 16 vCPUs (AMD EPYC), summing to 27 min.", "BoltzTraP2, band interpolation and Boltzmann transport, 4 runs (24 atoms, 22 bands): from 5 s (48 irreducible k-points) to 7 s (672 irreducible k-points) on 4 vCPUs (AMD EPYC), summing to 23 s.", "Together these used 7.1 vCPU-hours."]}}